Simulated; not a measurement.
{"property": "adsorption energy", "adsorbate": "NH2", "adsorbate_name": "amino radical", "adsorbate_formula": "H2N", "surface": "a free monolayer of MoSe₂", "series": ["Adsorption of NHx on a free monolayer of MoSe₂, changing the number of H", "Adsorption of the radicals CH3, NH2, OH and F on a free monolayer of MoSe₂, changing the element", "Adsorption of NH2 on layered materials, changing the material"], "definition": "The energy of the slab with one adsorbate, less those of the relaxed clean slab and the free adsorbate, so that a negative one means binding. It has no zero-point, thermal or spin–orbit term.", "method": "Plane-wave PAW DFT, with a dipole correction and Gaussian smearing of 0.01 eV, extrapolated to none. r²SCAN+rVV10 relaxed the slabs at a cutoff of 570 eV with a shifted 2×2 mesh. rev-vdW-DF2, RPBE-D3, HSE06-D3 and ωB97M-V are self-consistent single points on those structures, at 510 eV (570 for ωB97M-V). D3 is the dftd3 library's, with zero damping for RPBE and Becke–Johnson damping for HSE06. The free adsorbate is in a box, at Γ. The DFT code's cutoffs are the middle of a smooth edge, and its single points have its search for lower electronic states. Its runs with the adsorbate are spin-polarised, with the total moment held.", "slab": "The sheet has the bulk crystal's lattice, and one atom is held so that it can't drift. Its cell has 32 Se and 16 Mo, and one adsorbate on one side, which is 0.66 per nm².", "search": "The learned potential PET-MAD with D3 proposed poses from 80 starts and 24 further moves. DFT took a few steps in 4 trials, and went on to relax 4. The search was for the whole molecule, and didn't look for its reactions, whose products may lie much lower. Starts were put in contact, so a barrier may lie between the gas and a structure here.", "known_errors": "Against 9 measured energies of hydrocarbons, N₂ and CO on graphite or graphene, r²SCAN+rVV10 passed our check. It missed them by 0.01 eV on average (3% of their mean), and changes between like cases by 0.02 eV (7%). The other methods' errors in the energies were 6% in rev-vdW-DF2 and 6% in RPBE-D3. None of those adsorbates was a radical or a reactive fragment, so this case counts as unchecked. In 76 adsorptions of molecules on silicon and, less often, its oxide and nitride, mostly weak ones, the mean differences from our values corrected to CCSD(T) were 8% (0.05 eV) for r²SCAN+rVV10, 10% for rev-vdW-DF2, 12% for ωB97M-V, 15% for RPBE-D3 and 17% for HSE06-D3. In 70 random cases, two searches that were at least as thorough as this one differed by over 0.05 eV in five (by up to 1.2 eV, or about 50%), and in a sixth only one of them found a minimum with the molecule whole. So a lower structure is missed in a few per cent or more. In 25 cases, 1.3 to 2 times the area moved the energy by 0.02 eV on average (1%), and 0.19 at most. In 27 cases on nine crystalline faces, a slab half as thick again moved it by 0.01 eV on average (1%) and 0.08 at most, but on rutile TiO₂(110) the thickness moved it by up to 0.3 eV (12%).", "adsorption_energy_eV": {"r²SCAN+rVV10": -0.21, "rev-vdW-DF2": -0.28, "RPBE-D3": -0.24, "HSE06-D3": -0.23, "ωB97M-V": -0.17}, "agreement": "The 5 functionals agree on the sign. They span 0.11 eV, or 52% of r²SCAN+rVV10's value.", "in_r²SCAN+rVV10": {"geometry": {"about": "A bond here is a distance within 0.4 Å of the sum of two covalent radii, or 0.3 Å with H.", "binding": "No atom of it is within bonding distance of the surface, and it has no ordinary hydrogen bond.", "pair_that_comes_nearest_to_a_bond_ang": {"adsorbate N to surface Se": 2.79}, "height_of_its_lowest_N_over_the_outermost_Se_ang": 2.5, "its_most_changed_bonds_free_and_adsorbed_ang": {"N–H": [[1.026, 1.027], [1.026, 1.027]]}, "largest_move_in_the_slab_but_for_H_ang": {"Se": 0.01}, "shortest_distance_to_its_periodic_images_ang": 11.61}, "parts_of_the_energy_eV": {"straining_the_slab": 0.0, "straining_the_adsorbate": 0.0, "joining_the_two_in_those_shapes": -0.21}, "rVV10's_term_within_the_whole_eV": -0.1, "bader_charges_e": {"net_on_the_adsorbate's_atoms": -0.06}, "dipole_of_the_free_adsorbate_debye": 1.77, "shift_of_the_vacuum_level_on_adsorption_eV": -0.14, "moments_muB": {"free_adsorbate": 1.0, "clean_slab": 0.0, "slab_with_the_adsorbate": 1.0, "of_which_on_the_adsorbate_by_hirshfeld": 0.87}, "vibrations": {"about": "Harmonic and unscaled. The slab is fixed. Modes against the surface are rough, and those under 100 cm⁻¹ aren't listed.", "free_per_cm": [3455, 3361, 1531], "adsorbed_per_cm": [3448, 3349, 1518, 456, 380], "change_of_zero_point_energy_on_adsorption_eV": 0.07}, "structure": {"about": "In Å, from the slab's nearest atom, with z along the outward normal.", "cell_ang": [[13.222, 0.0, 0.0], [-6.611, 11.45, 0.0], [0.0, 0.0, 20.0]], "adsorbate": ["N 1.05 -0.61 2.51", "H 0.16 -1.03 2.81", "H 0.96 0.36 2.82"], "nearest_atoms_of_the_slab": ["Se 0.00 0.00 0.00", "Se 1.66 -2.87 0.01", "Se 3.31 0.00 0.01", "Se -1.65 -2.86 0.01", "Se 1.65 2.86 0.01", "Mo 0.01 -1.91 -1.64", "Mo 1.66 0.95 -1.64", "Se -3.31 0.00 0.01", "Se -1.65 2.86 0.01", "Mo 3.30 -1.91 -1.64"]}}, "orbital_levels_from_the_vacuum_eV": {"about": "A thin slab's edges differ from a thick crystal's, and may be those of either face. An empty level within 1.2 eV of the vacuum is left out.", "r²SCAN+rVV10": {"clean_slab_over_the_whole_zone": {"highest_filled": -5.58, "lowest_empty": -4.02}, "free_adsorbate": {"highest_filled": -7.51, "lowest_empty": -3.56}, "with_the_adsorbate_on_the_mesh": {"highest_filled": -5.48, "lowest_empty": -3.9, "shares_of_those_on_the_adsorbate": [0.0, 0.5]}}, "HSE06": {"clean_slab_over_the_whole_zone": {"highest_filled": -5.73, "lowest_empty": -3.82}, "free_adsorbate": {"highest_filled": -8.4, "lowest_empty": -3.23}, "with_the_adsorbate_on_the_mesh": {"highest_filled": -5.63, "lowest_empty": -3.62, "shares_of_those_on_the_adsorbate": [0.0, 0.0]}}}, "runs_below": "They are those on the slab with its adsorbate, and any that ran out of memory. The references' had like inputs, and are left out with their warnings. The first steps were stopped after six on purpose, which the DFT code can call a failure.", "run_times": ["search for poses with the learned potential PET-MAD-S 1.6.0 and D3 (51 atoms): 152 s on 16 vCPUs (Intel Xeon).", "r²SCAN+rVV10 first steps from several poses in the DFT code (51 atoms): 1,033 s on 8 vCPUs (Intel Xeon).", "r²SCAN+rVV10 relaxation, 4 runs (51 atoms): 416 to 1,314 s each on 8 vCPUs (AMD EPYC, Intel Xeon).", "run in the DFT code that needed more memory: 435 s on 8 vCPUs (Intel Xeon).", "r²SCAN+rVV10 forces at displaced structures, for vibrations, in the DFT code (51 atoms): 1,521 s on 16 vCPUs (Intel Xeon).", "r²SCAN+rVV10 single point (51 atoms): 650 s on 8 vCPUs (Intel Xeon).", "rev-vdW-DF2 and RPBE single points (51 atoms): 286 s on 8 vCPUs (AMD EPYC).", "HSE06 single point (51 atoms): 2,068 s on 16 vCPUs (Intel Xeon).", "run in the DFT code that needed more memory: 4,748 s on 16 vCPUs (Intel Xeon).", "ωB97M-V single point (51 atoms): 3,710 s on 32 vCPUs (AMD EPYC)."]}